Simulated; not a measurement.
{"formula": "Ge0.625Sn0.375S", "space_group": "Pnma", "property": "random alloy", "of": {"alloy": "Ge1-xSnxS", "x": 0.375}, "method": {"name": "r²SCAN+rVV10 on a special quasirandom cell of 112 atoms, at 0 K and without the entropy of mixing; the gap is HSE06's without spin–orbit coupling, self-consistent on one k-point, plus what a dense mesh adds in the end members, and with degenerate band edges averaged", "program": "The DFT code, and icet 4.0 for the arrangement", "known_error": "In our tests on 150 semiconductors to which it gave 1 to 4 eV, HSE06 missed the measured gap by 0.3 eV on average, and was up to about 1 eV too narrow in ionic ones; in 15 alloys, mostly of tetrahedral semiconductors, its bowing was 0.2 eV off on average."}, "notes": ["A point with no name holds a band edge of an end member, and in the alloy may lie on a valley's slope.", "The distances are means over each shared site's 3 nearest atoms.", "The formation energy is relative to grey Sn, diamond Ge and orthorhombic S₈.", "Coordinates of k are in the reciprocal axes of the conventional cell."], "structure": {"cell": {"a": 10.846, "b": 3.732, "c": 4.446}, "sites": [[{"Ge": 0.625, "Sn": 0.375}, "4c", 0.1226, 0.25, 0.1341], ["S", "4c", 0.3481, 0.25, 1.0035]], "relaxed_in": "r²SCAN+rVV10", "starting_structure": "one between the relaxed GeS and SnS, both begun in the structure of GeS, which is a measured one from the Crystallography Open Database"}, "values": {"band_gap_eV": 1.55, "band_gap_with_spin_orbit_eV": 1.54, "gap_type": "indirect", "valence_top_at": "near k = (0, 0, 0.46)", "conduction_bottom_at": "near k = (0, 0.32, 0)", "least_direct_gap_eV": 1.84, "gaps_to_the_conduction_edge_at_other_points_eV": {"Γ": 1.67, "near k = (0, 0.48, 0.09)": 1.68, "near k = (0, 0.38, 0.22)": 1.75}, "bowing_at_this_x_eV": 0.34, "end_members_gaps_in_this_structure_eV": {"GeS": 1.7, "SnS": 1.18}, "mixing_energy_meV_per_atom": 6.3, "interaction_parameter_eV_per_shared_site": 0.054, "formation_energy_eV_per_atom": -0.364, "density_g_per_cm3": 4.5, "volume_Å3_per_atom": 22.5, "volume_above_vegards_law_percent": 0.6, "mean_nearest_neighbour_distances_Å": {"Ge–S": 2.43, "Sn–S": 2.64}}, "ground_state": {"method": "r²SCAN+rVV10", "program": "dft", "energy_above_hull_meV_per_atom": 23}, "notes_on_the_results": {"notes": ["The bowing is of the gap from near k = (0, 0, 0.46) to near k = (0, 0.32, 0), which is 1.91 eV in GeS and 1.18 in SnS.", "Among measured and predicted phases the hull is of SnGeS3 (P2_1/c), Ge and SnS (Pnma), and lies 17 meV per atom below the end members in this structure, from which the mixing energy is taken.", "The structure is the supercell's average, in GeS's symmetry, and the atoms lie up to 0.22 Å from its sites. A learned potential took the relaxation's first steps, and DFT finished it."]}, "run_times": {"this_property": ["r²SCAN+rVV10 single point, 4 runs (8 atoms): from 9 s (60 k-points, spin-polarised) to 15 s (50 k-points, spin-polarised) on 4 vCPUs, summing to 45 s.", "r²SCAN+rVV10 relaxation, 3 runs (8 atoms): from 16 s (60 k-points, 9 steps) to 24 s (240 k-points, 7 steps) on 4 vCPUs, summing to 57 s.", "r²SCAN+rVV10 relaxation, 2 runs: 13 s (8 atoms, 210 k-points, 9 steps) and 3.8 min (112 atoms, 2×2×2 k-mesh, 8 steps) on 16 vCPUs (AMD EPYC).", "r²SCAN+rVV10 single point with band energies, 8 runs (8 atoms): from 5 s (60 k-points, bands at 14 k-points) to 14 s (50 k-points, bands at 91 k-points) on 4 vCPUs, summing to 68 s.", "r²SCAN+rVV10 single point with band energies (112 atoms, 1 k-point, bands at 8 k-points): 75 s on 16 vCPUs (AMD EPYC).", "The learned potential PET-MAD, first guess at the structure, which DFT may not use (8 atoms): 10 s on 4 vCPUs (Intel Xeon).", "The learned potential PET-MAD, relaxations of the shaken end members, with the choice of their supercell (112 atoms): 66 s on 4 vCPUs (AMD EPYC).", "HSE06 single point with band energies, 4 runs (8 atoms, bands at 6 k-points): from 26 s (72 k-points) to 32 s (14 k-points) on 16 vCPUs (AMD EPYC), summing to 1.9 min.", "icet and the learned potential PET-MAD, search for a special quasirandom structure, and its relaxation to start DFT from (112 atoms): 2.0 min on 4 vCPUs (AMD EPYC).", "r²SCAN+rVV10+SOC single point with band energies, 2 runs (8 atoms, 14 k-points, bands at 6 k-points): 12 to 13 s each on 4 vCPUs (AMD EPYC).", "HSE06 single point with unfolded bands (112 atoms, 1 k-point, bands at 6 k-points): 46 min on 32 vCPUs (AMD EPYC).", "Together these used 27 vCPU-hours.", "Its runs, timed or not, include those on its pure end members."]}}